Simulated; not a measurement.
{"formula": "V2OF5", "space_group": "P1", "property": "magnetic ground state among collinear orders", "method": {"name": "r²SCAN+U (U = 1 eV on V)", "program": "dft", "known_error": "On oxides and halides with a U in our tests, it told rightly whether a magnet has a net moment or is an antiferromagnet in 158 of 184, missed measured ordered moments by 0.3 μB on average, and gave an order to 10 of 11 that really have none. Its competing phases and elements may have used one too. Put on one zero, their energies agreed within 0.13 meV per atom in nine of ten, but about one magnetic run in fifty ended in another state."}, "notes": ["The moments are spins alone, and a site's is that within a sphere whose radius is about 0.4 of its atom's shortest bond.", "A label such as V1 counts that element's sites, in the structure's order.", "In our tests on five chlorides and bromides, the gap in r²SCAN with a U was up to 1.5 eV too narrow. We have tested no fluoride, whose gap may be several eV too narrow."], "caution": "Some of these results are doubtful; see the notes after them.", "values": {"magnetic_order": "ferromagnetic", "kind_of_order_is_decided_in_this_method": true, "net_moment_μB_per_formula_unit": 3.0, "magnetisation_T": 0.35, "site_moments_μB": {"V1": 1.45, "V2": 0.89, "O": -0.19}, "list_of_orders": [{"order": "parallel spins", "energy_meV_per_magnetic_atom": 0}, {"order": "spins opposed in none of the V1–V2 pairs at 3.49 Å, none at 3.67 Å, all at 3.69 Å and all at 3.73 Å", "energy_meV_per_magnetic_atom": 2.2}, {"order": "spins opposed in none of the V1–V2 pairs at 3.49 Å, all at 3.67 Å, none at 3.69 Å and none at 3.73 Å", "energy_meV_per_magnetic_atom": 2.6}, {"order": "spins opposed in none of the V1–V2 pairs at 3.49 Å, none at 3.67 Å, all at 3.69 Å and none at 3.73 Å", "energy_meV_per_magnetic_atom": 3.6}, {"order": "spins opposed in all of the V1–V2 pairs at 3.49 Å, all at 3.67 Å, all at 3.69 Å and all at 3.73 Å", "energy_meV_per_magnetic_atom": 58}]}, "structure": {"cell": {"a": 5.074, "b": 5.117, "c": 5.288, "alpha": 90.78, "beta": 118.18, "gamma": 119.25}, "sites": [["V", "1a", 0, 0, 0], ["V", "1a", 0.0074, 0.4849, 0.4764], ["O", "1a", 0.0715, 0.3343, 0.2515], ["F", "1a", 0.1135, 0.2533, 0.7576], ["F", "1a", 0.4945, 0.1392, 0.2604], ["F", "1a", 0.4975, 0.8523, 0.7411], ["F", "1a", 0.8842, 0.7421, 0.2429], ["F", "1a", 0.9048, 0.6435, 0.7401]], "relaxed_in": "r²SCAN+U (U = 1 eV on V)", "starting_structure": "a calculated one from the Materials Project"}, "ground_state": {"method": "r²SCAN+U", "program": "dft", "energy_above_hull_meV_per_atom": 2}, "notes_on_the_results": {"notes": ["By their coarse meshes of k-points, the list's energies can be several meV off.", "The pairs that O or F bridges at over 140° are V–O–V at 3.49 Å (155°); and V–F–V at 3.67 to 3.82 Å (143 to 151°).", "This is the lowest state found from 17 collinear starts. The list's distances and energies, per V, are from rougher runs with fewer k-points, on the structure relaxed from parallel spins. The list leaves out further states, from +3.8 up.", "The electrons with a U may settle in several states, and this is the lowest that a search found in this cell."]}}